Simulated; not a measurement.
{"formula": "SrAcTcN4", "space_group": "P2_1/m", "property": "spin–orbit splittings at the band edges", "method": {"name": "r²SCAN with spin–orbit coupling", "program": "dft", "known_error": "In our tests on 11 semiconductors with no atom heavier than tellurium, r²SCAN's split-off energies were typically 5% under the measured ones (in Carrier and Wei, arXiv:cond-mat/0403409), while its gaps are usually too narrow, and its spin splittings have had only one test against measurement (Sakano et al., arXiv:1205.3005)."}, "notes": ["The bands, and so the gap, were made self-consistent with spin–orbit coupling, with no atom moved.", "The crystal has an inversion, which with time reversal keeps every level twofold, so no band's spins are split.", "Coordinates of k are in the reciprocal axes of the conventional cell.", "The remaining notes are on the crystal's structure and ground state.", "The gap in r²SCAN is typically 20 to 30% too narrow, by our tests."], "structure": {"cell": {"a": 6.101, "b": 5.793, "c": 7.428, "beta": 105.4}, "sites": [["Sr", "2e", 0.2298, 0.25, 0.4473], ["Ac", "2e", 0.2784, 0.25, 0.9611], ["Tc", "2e", 0.7309, 0.25, 0.7882], ["N", "2e", 0.8831, 0.25, 0.0321], ["N", "2e", 0.9399, 0.25, 0.6566], ["N", "4f", 0.4537, 0.5029, 0.254]], "relaxed_in": "r²SCAN", "starting_structure": "a calculated one from the Alexandria database"}, "values": {"r²SCAN_gap_without_the_coupling_eV": 2.29, "r²SCAN_gap_with_the_coupling_eV": 2.28, "valence_top_at": "near k = (0.5, 0.23, 0)", "conduction_bottom_at": "Γ", "valence_spin_splitting_meV": 0, "valence_spin_splitting_coefficient_α_eV_Å": 0, "conduction_spin_splitting_meV": 0, "conduction_spin_splitting_coefficient_α_eV_Å": 0}, "ground_state": {"method": "r²SCAN", "program": "dft", "energy_above_hull_meV_per_atom": 0, "magnetic_order": "none"}, "notes_on_the_results": {"notes": ["Without the coupling, neither edge is a threefold level that lies clear of the other bands, so no split-off energy is given."]}, "run_times": {"this_property": ["r²SCAN+SOC single point with band energies (14 atoms, 36 k-points, with a search for the band edges over many further k-points): 6.0 min on 16 vCPUs (AMD EPYC)."]}}